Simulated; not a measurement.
{"title": "A matched pair for the selective deposition of HfO₂: HfCl₄, with AcOH as the inhibitor, on TiSi₂(001) and on SiO₂", "precursor": "HfCl₄ [hafnium tetrachloride]", "inhibitor": "AcOH [acetic acid]", "co-reactant": "H₂O [water]", "series": ["Selective deposition: HfCl₄ [hafnium tetrachloride], after AcOH [acetic acid], on two surfaces. The first is each member in turn, and the second is amorphous SiO₂ with 4.1 OH per nm²", "Selective deposition: HfCl₄ [hafnium tetrachloride], after each inhibitor, on two surfaces. The first is bare C54-TiSi₂(001), and the second is amorphous SiO₂ with 4.1 OH per nm²"], "method": "Plane-wave PAW DFT, on periodic slabs. Learned potentials quenched any glass and proposed the poses and paths, and r²SCAN+rVV10 refined the lowest, so it gives the structures, bond lengths and charges. The other functionals' energies are single points on those structures, with hybrids only where the slab has a gap. A lower pose or path may exist, and only a few sorts of first reaction were searched. On a layer those were up to three sorts at what is left of the surface, and one attack on the inhibitor.", "known_errors": "Such calculations failed our test of whether they predict a measured selectivity. A kinetic rule, which we fixed beforehand, turned their energies into a call of growth on one surface, on the other, or with no selectivity. It was right for 22 of 50 published cases (44%), where always saying “no selectivity” is right for 25. Of the 25 selective cases it got 6 and had 3 backwards, and it called 9 of the other 25 selective. Where all the functionals agreed it was right for 19 of 38. On 24 further cases it got 11, as does that same guess. This tests the slabs, the energies and that rule together, and says nothing of any one energy's accuracy. The simpler comparisons of rates that are given here weren't tested themselves, and neither they nor the methods' agreement should be read as a forecast of whether or where a film grows. Each surface is one small, ideal patch, which is taken to stay as it is. A rate is that of the most reactive site that was found, however scarce, so a face with few such sites can seem as reactive as one with many. Steps, grain boundaries, dirt, later reactions, the precursor's decomposition in the gas and the growth of nuclei are left out, so a ratio of first steps' rates isn't a film's selectivity. This method's transition states missed our check against measurements: r²SCAN+rVV10 put 18 of 19, mostly of small molecules on silicon and metals, lower against the gas than experiments do, and was off by 0.38 eV on average (76% of their mean size, or 3.7 decades in a rate at 250 °C), and rev-vdW-DF2 by 0.30 eV (59%). A second check judged r²SCAN+rVV10's mean errors by pass marks that we fixed beforehand. Its measurements are mostly of small molecules, and its desorptions mostly of weakly bound ones, near 200 K. The 55 free-energy barriers to desorption from metals were 22% off, mostly too high, which passes, but is no better than guessing one value for all (rev-vdW-DF2 was 30% off, mostly too low, and misses). Without Au and Ag r²SCAN+rVV10's error is 32%, which would miss. The 31 on bare oxides and graphite were 18% off, which passes (rev-vdW-DF2 was 29% off, and misses). The 20 prefactors of desorption were 1.5 decades off, mostly too high, which only just passes, but is no better than guessing one value for all. The 16 free-energy barriers to a first reaction on metals were 26% off, mostly too low, which misses (rev-vdW-DF2 was 26% off, mostly too low, and misses). The 14 free-energy barriers to a layer's decomposition on metals were 51% off, mostly too high, which misses, and is no better than guessing one value for all (rev-vdW-DF2 was 50% off, and misses). The worst was four times too high, in a perfect layer that left its fragments no free site, and 3 more layers gave no value. The 10 chances that a precursor reacts at a collision were 4.2 decades off, too high in 8, which misses, and is no better than guessing one value for all (rev-vdW-DF2 was 4.0 decades off, too high in 8, and misses). About half of those references are our estimates from the dose that saturates a face, whereas the calculation is for its best site. The 12 chances that H₂ or CH₄ reacts at a collision with a metal were 1.6 decades off, too high in 12, which passes (rev-vdW-DF2 was 1.0 decades off, too high in 10, and passes). The 43 full layers' densities were 27% off, which misses. On metals the outcome was right for 42 of 43 molecules that react on heating, and 18 of 27 that leave whole, which misses. Another 5 of its slowest cases hadn't ended. No rate was checked for a precursor of Mo, Ru or Hf, on a native oxide, or for any precursor on a layer. The TiSi₂(001) slab isn't in its lowest form. The values here count from the slab as it was prepared, unless they say otherwise. We didn't test whether a state has taken a lower form. The SiO₂ slab isn't in its lowest form. The values here count from the slab as it was prepared, unless they say otherwise.", "definitions": "Energies are electronic ones, in eV, with no zero-point term. A binding energy, a top and a reaction energy count from the surface and the molecule apart, and are negative where they lie lower. A reaction's top is its highest saddle, or what stands in for one, and its products may lie higher still. Its barrier is that top above the whole molecule's bound state, as it's given. No barrier was searched between that state and the gas or a path's start, so the desorption barrier is taken as the binding's size. A reaction's values are those of the site where its path was followed, and its product may lie lower at another. A table of the fastest reaction's rates takes each method's own fastest at each temperature. But on a layer each reaction's way in from the gas was followed too, and gives the top where it's the harder step. A layer's loss counts from the intact layer, with any co-reactant apart. It's that of one of the better-held molecules, so a weaker one may go sooner, and the last ones later. A method that has no value for it is given r²SCAN+rVV10's in the fates. Those and the uptakes are a freshly dosed layer's, before any co-reactant. A star marks what is bound to the surface, and ·H a molecule or ligand that has taken up a hydrogen.", "rates": {"about": "Rates are by transition-state theory, from each named method's energies on r²SCAN+rVV10's structures, with a value for each temperature. The spread is the range of the methods' logarithms. rev-vdW-DF2 and optB88-vdW are close kin, so their agreement shows little. Gases are ideal, with their translation, rigid rotation, symmetry number and spin. Calculated vibrations are r²SCAN+rVV10's harmonic ones, of the whole molecule and of the surface's light atoms that it engages. A small imaginary one counts as real, and any under 50 cm⁻¹ is raised to that. Vibrations from the clean face are r²SCAN+rVV10's harmonic ones for the same sort of state without the inhibitor, so they leave out any entropy that crowding takes. Estimated vibrations come from a rule of ours, which turns a gas's rigid motions into soft vibrations and is fitted to calculated ones, so their prefactors are only typical ones. On 919 calculated states, most of them outside that fit, it misses the free energy's thermal part by 12% on average (about 13-fold in a rate at 280 °C), and by far more with bulky ligands, so it's shifted to match a like calculated state where there is one. Every site is taken to cover 0.2 nm², to match the calculated one, to ignore its neighbours and to trap each molecule that strikes it while it's empty. Desorption follows from that by detailed balance. “At once” marks a constant over kT/h, about 10¹³ s⁻¹, where this theory fails and no spread is given. A reaction's rate is how fast an unreacted site is converted for good, if that were its only reaction. A product can fall back until its by-product leaves, or until a further step uses it up, which is assumed to take a second. Only the time that a site spends unreacted is counted, so a rate can exceed that step's. A layer's group that leaves as a molecule counts as lost only once it's in the gas. An H atom that splits off an arriving molecule on a metal is assumed not to return. The rate includes the wait for a molecule, so it can't exceed the collisions, and methods that all reach that limit may still differ on the barrier. Tunnelling, other conformers and a weakly bound molecule's free gliding are left out, so the spread isn't the whole error. These are single steps on an ideal face, and not rates of growth.", "celsius": [150, 250, 350], "pressures_Pa": {"precursor": 10, "inhibitor": 100, "co-reactant": 100}}, "surfaces": {"TiSi₂(001)": {"is": "bare C54-TiSi₂(001)", "note": "This four-layer slab takes a slight (2×1) distortion, which is calculated and not a measured one.", "work_function_eV": {"r²SCAN+rVV10": 3.84}}, "SiO₂": {"is": "amorphous SiO₂ with 4.1 OH per nm²", "note": "This is one patch of 1.5 nm² of one glass, whose sites differ from each other and from other patches'. It has strained small rings, and hollows about 5 Å deep.", "slab's_band_edges_from_the_vacuum_eV": {"r²SCAN+rVV10": {"highest_filled": -8.15, "lowest_empty": -1.93}, "HSE06-D3(BJ)": {"highest_filled": -9.09, "lowest_empty": -1.75}}}}, "precursor_on_the_clean_surfaces": {"TiSi₂(001)": {"cell": "1.57 nm², 96 atoms before the gas, 3×3 k-points and 510 eV", "whole_molecule": {"held_by": "2 bonds between its Hf and the face's Si and 3 bonds between its Cl and the face's Ti", "shortest_distances_Å": {"its Hf to the face's Si": 2.61, "its Cl to the face's Ti": 2.43}, "its_most_stretched_bond": "Hf–Cl, by 18%", "bader_charge_of_the_bound_molecule_e": -0.84, "binding_energy_eV": {"r²SCAN+rVV10": -3.52, "rev-vdW-DF2": -3.29, "optB88-vdW": -3.3, "spread": "0.23 eV (7%)"}, "vibrations": "calculated", "desorption": {"log10_prefactor_per_second_at_250_C": 18.0, "log10_rate_constant_per_second": {"r²SCAN+rVV10": [-22.5, -14.7, -9.5], "rev-vdW-DF2": [-19.8, -12.6, -7.7], "optB88-vdW": [-19.9, -12.6, -7.7], "spread": [2.7, 2.1, 1.8]}}}, "fastest_reaction_by_r²SCAN+rVV10_at_250_C": {"equation": "HfCl₄ → HfCl₃* + Cl*", "doubts": ["Some of these results are doubtful; see the notes after them."], "sort": "scission of its Hf–Cl bond", "lengths_at_its_top_Å": {"Hf–Cl, parting": 4.05}, "bader_charge_of_the_gas's_atoms_at_its_end_e": -1.03, "reaction_energy_eV": {"r²SCAN+rVV10": -3.41, "rev-vdW-DF2": -3.22, "optB88-vdW": -3.22, "spread": "0.19 eV (6%)"}, "vibrations": "calculated and estimated", "log10_prefactor_per_second_at_250_C": 13.5, "notes_on_the_results": {"doubts": ["By r²SCAN+rVV10 at 250 °C its product mostly falls back, so its rate rests on the assumed further step, and would be higher if that is quicker, as when its parts move apart on the metal or one of them desorbs.", "Its product is only a shoulder just past the saddle, and no settled form of it was found.", "Its top has no imaginary vibration among the atoms that were moved, so it's very flat, or needs more of the face to move.", "Its saddle is very loose, or another motion's."]}}}, "SiO₂": {"cell": "1.45 nm², 101 atoms before the gas, 1×1 k-points and 540 eV", "whole_molecule": {"held_by": "2 bonds between its Hf and the face's O and 2 hydrogen bonds between its Cl and the face's H", "shortest_distances_Å": {"its Hf to the face's O": 2.32, "its Cl to the face's H": 2.36}, "its_most_stretched_bond": "Hf–Cl, by 6%", "bader_charge_of_the_bound_molecule_e": -0.04, "binding_energy_eV": {"r²SCAN+rVV10": -1.32, "rev-vdW-DF2": -1.03, "optB88-vdW": -1.28, "HSE06-D3(BJ)": -1.36, "ωB97M-V": -1.44, "spread": "0.41 eV (31%)"}, "vibrations": "calculated", "desorption": {"log10_prefactor_per_second_at_250_C": 17.4, "log10_rate_constant_per_second": {"r²SCAN+rVV10": [3.0, 5.7, 7.6], "rev-vdW-DF2": [6.4, 8.5, 9.9], "optB88-vdW": [3.5, 6.2, 8.0], "HSE06-D3(BJ)": [2.5, 5.4, 7.3], "ωB97M-V": [1.6, 4.6, 6.7], "spread": [4.8, 3.9, 3.2]}}}, "fastest_reaction_by_r²SCAN+rVV10_at_250_C": {"equation": "O–H* + HfCl₄ → O–HfCl₃* + HCl", "sort": "exchange of its Cl with the face's O–H", "lengths_at_its_top_Å": {"O–H, parting": 1.39, "H–Cl, forming": 1.43, "Hf–O, forming": 2.1}, "reaction_energy_with_the_by_product_in_the_gas_eV": {"r²SCAN+rVV10": -0.56, "rev-vdW-DF2": -0.43, "optB88-vdW": -0.59, "HSE06-D3(BJ)": -0.66, "ωB97M-V": -0.67, "spread": "0.24 eV (43%)"}, "desorption_barrier_of_the_by_product_eV": {"r²SCAN+rVV10": 0.5, "rev-vdW-DF2": 0.4, "optB88-vdW": 0.49, "HSE06-D3(BJ)": 0.43, "ωB97M-V": 0.49, "spread": "0.10 eV (20%)"}, "vibrations": "calculated", "log10_prefactor_per_second_at_250_C": 12.5}}}, "inhibitor_on_the_clean_surfaces": {"TiSi₂(001)": {"cell": "1.57 nm², 96 atoms before the gas, 3×3 k-points and 540 eV", "doubts": ["Some of these results are doubtful; see the notes after them."], "whole_molecule": {"held_by": "1 bond between its O and the face's Si, 1 bond between its C and the face's Si and 2 bonds between its O and the face's Ti", "shortest_distances_Å": {"its O to the face's Si": 1.83, "its C to the face's Si": 1.98, "its O to the face's Ti": 2.15}, "its_most_stretched_bond": "C–O, by 18%", "bader_charge_of_the_bound_molecule_e": -1.53, "binding_energy_eV": {"r²SCAN+rVV10": -2.24, "rev-vdW-DF2": -2.06, "optB88-vdW": -2.1, "spread": "0.18 eV (8%)"}, "vibrations": "calculated", "desorption": {"log10_prefactor_per_second_at_250_C": 19.8, "log10_rate_constant_per_second": {"r²SCAN+rVV10": [-6.2, -1.2, 2.1], "rev-vdW-DF2": [-4.1, 0.5, 3.6], "optB88-vdW": [-4.6, 0.1, 3.3], "spread": [2.1, 1.7, 1.5]}}}, "fastest_reaction_by_r²SCAN+rVV10_at_250_C": {"equation": "AcOH → OAc* + H*, by O–H scission", "doubts": ["Some of these results are doubtful; see the notes after them."], "sort": "scission of its O–H bond", "lengths_at_its_top_Å": {"O–H, parting": 1.35}, "bader_charge_of_the_gas's_atoms_at_its_end_e": -2.76, "reaction_energy_eV": {"r²SCAN+rVV10": -2.86, "rev-vdW-DF2": -2.7, "optB88-vdW": -2.76, "spread": "0.16 eV (6%)"}, "vibrations": "calculated", "log10_prefactor_per_second_at_250_C": 13.0, "notes_on_the_results": {"doubts": ["Its reaction energy is that of a lower form of the product, to which no way was calculated."]}}, "other_reactions": [{"equation": "AcOH → C₂H₃O₂* + H*, by C–H scission", "r²SCAN+rVV10": {"reaction_energy_eV": -0.92}}], "notes_on_the_results": {"doubts": ["The face has rearranged under the bound molecule, in that 3 of its Si–Si bonds parted. The binding includes that, and no barrier to it was searched for."]}}, "SiO₂": {"cell": "1.45 nm², 101 atoms before the gas, 1×1 k-points and 540 eV", "whole_molecule": {"held_by": "2 hydrogen bonds between its O and the face's H and 1 hydrogen bond between its H and the face's O", "shortest_distances_Å": {"its O to the face's H": 1.74, "its H to the face's O": 1.82}, "bader_charge_of_the_bound_molecule_e": 0.03, "binding_energy_eV": {"r²SCAN+rVV10": -1.1, "rev-vdW-DF2": -1.05, "optB88-vdW": -1.18, "HSE06-D3(BJ)": -1.12, "ωB97M-V": -1.06, "spread": "0.13 eV (12%)"}, "vibrations": "calculated", "desorption": {"log10_prefactor_per_second_at_250_C": 17.8, "log10_rate_constant_per_second": {"r²SCAN+rVV10": [5.9, 8.2, 9.7], "rev-vdW-DF2": [6.5, 8.7, 10.1], "optB88-vdW": [4.9, 7.4, 9.0], "HSE06-D3(BJ)": [5.7, 8.0, 9.6], "ωB97M-V": [6.4, 8.6, 10.0], "spread": [1.6, 1.3, 1.1]}}}, "fastest_reaction_by_r²SCAN+rVV10_at_250_C": {"equation": "OH* + AcOH → OAc* + H₂O", "sort": "condensation of its O–H with the face's O–H group", "lengths_at_its_top_Å": {"O–H, parting": 1.17, "Si–O, parting": 1.78, "H–O, forming": 1.22, "Si–O, forming": 1.84}, "reaction_energy_with_the_by_product_in_the_gas_eV": {"r²SCAN+rVV10": 0.02, "rev-vdW-DF2": 0.08, "optB88-vdW": -0.01, "HSE06-D3(BJ)": 0.03, "ωB97M-V": -0.02, "spread": "0.10 eV"}, "the_same_with_the_product_settled_to_a_lower_form_which_the_rates_do_not_use_eV": {"r²SCAN+rVV10": -0.14, "rev-vdW-DF2": -0.14, "optB88-vdW": -0.2, "HSE06-D3(BJ)": -0.17, "ωB97M-V": -0.16, "spread": "0.06 eV (43%)"}, "desorption_barrier_of_the_by_product_eV": {"r²SCAN+rVV10": 0.55, "rev-vdW-DF2": 0.53, "optB88-vdW": 0.59, "HSE06-D3(BJ)": 0.54, "ωB97M-V": 0.48, "spread": "0.11 eV (20%)"}, "vibrations": "calculated", "log10_prefactor_per_second_at_250_C": 12.2}, "other_reactions": [{"equation": "AcOH → OAc* + H*, by O–H scission, opening one of the face's Si–O bonds", "doubts": ["Its top is the highest structure on the lowest way through all that DFT's search calculated, and may be no true saddle.", "Some of these results are doubtful; see the notes after them."], "r²SCAN+rVV10": {"reaction_energy_eV": -0.92}, "notes_on_the_results": {"doubts": ["At 250 °C its product mostly falls back.", "Its top has no imaginary vibration among the atoms that were moved, so it's very flat, or needs more of the face to move."]}}]}}, "inhibitor_layers": {"TiSi₂(001)": {"form": "a layer of C₂H₃O₂ and H from AcOH, held by O–Ti, O–Si and C–Si bonds (AcOH → C₂H₃O₂* + H*)", "molecules_in_the_cell": 5, "molecules_per_nm2": 3.2, "height_Å": 3.8, "bonds_to_the_face": {"C–Si": {"for_each_molecule": 0.8, "mean_Å": 1.97}, "O–Ti": {"for_each_molecule": 1.8, "mean_Å": 2.03}, "O–Si": {"for_each_molecule": 1.0, "mean_Å": 1.77}}, "share_of_the_face_hidden_from_above": 0.72, "widest_opening_from_above_Å": 2.6, "widest_opening_with_one_missing_Å": 4.4, "energy_of_adding_the_first_eV": {"r²SCAN+rVV10": -2.67, "rev-vdW-DF2": -2.43, "optB88-vdW": -2.54, "spread": "0.24 eV (9%)"}, "loss_by_heat": {"equation": "C₂H₃O₂* → C₂H₃O* + O*", "doubts": ["An acid's layer on a metal may also decompose by C–H scission, which wasn't searched, and so may go far sooner than this.", "Some of these results are doubtful; see the notes after them."], "reaction_energy_eV": {"r²SCAN+rVV10": 0.14, "rev-vdW-DF2": 0.11, "optB88-vdW": 0.07, "spread": "0.07 eV (50%)"}, "vibrations": "estimated", "log10_rate_of_crossing_its_top_per_molecule_per_second": {"r²SCAN+rVV10": [11.3, 11.7, 11.9], "rev-vdW-DF2": [11.6, 11.9, 12.1], "optB88-vdW": [12.1, 12.3, 12.5], "spread": [0.8, 0.6, 0.6]}, "notes_on_the_results": {"doubts": ["Its energy rises all the way to its products, with no transition state. By r²SCAN+rVV10 at 250 °C its product mostly falls back, so its rate of crossing is an upper limit on its decomposing by this path.", "In C₂H₃O₂* → C₂H₃O* + O* nothing was followed to the gas. Its products lie where the path ended, which may be far above their lowest places. So the molecule may decompose nearly as fast as it crosses that top."]}}, "loss_by_H₂O": {"equation": "C₂H₃O₂* + H₂O → AcOH + OH*", "doubts": ["Some of these results are doubtful; see the notes after them."], "note": "In r²SCAN+rVV10 its top is crossed far faster than this, and the rate is set by the escape of what leaves.", "reaction_energy_with_the_by_product_adsorbed_eV": {"r²SCAN+rVV10": -0.4, "rev-vdW-DF2": -0.32, "optB88-vdW": -0.34, "spread": "0.08 eV (20%)"}, "reaction_energy_with_the_by_product_in_the_gas_eV": {"r²SCAN+rVV10": 1.01, "rev-vdW-DF2": 1.01, "optB88-vdW": 1.08, "spread": "0.07 eV (7%)"}, "vibrations": "calculated", "log10_rate_per_molecule_per_second": {"r²SCAN+rVV10": [-5.6, -3.3, -1.8], "rev-vdW-DF2": [-5.5, -3.3, -1.7], "optB88-vdW": [-6.4, -4.0, -2.4], "spread": [0.9, 0.7, 0.7]}, "notes_on_the_results": {"doubts": ["This is of H₂O's binding. The face has rearranged under the bound molecule, in that 1 of its Ti–H bonds parted. The binding includes that, and no barrier to it was searched for.", "The layer is crowded, in that its weakest molecule gains 0.3 eV less than a lone one in r²SCAN+rVV10. Any one molecule's loss can relieve that, so a fast loss may only thin the layer."]}}}, "SiO₂": {"form": "a layer of C₂H₃O₂ from AcOH, held by O–Si bonds, in place of some of the face's OH (AcOH + OH* → C₂H₃O₂* + H₂O)", "molecules_in_the_cell": 5, "molecules_per_nm2": 3.4, "height_Å": 2.2, "bonds_to_the_face": {"O–Si": {"for_each_molecule": 1.0, "mean_Å": 1.65}}, "hydrogen_bonds": {"the face's O–H to its O": {"for_each_molecule": 0.2, "mean_Å": 1.73}}, "share_of_the_face_hidden_from_above": 0.6, "widest_opening_from_above_Å": 4.5, "widest_opening_with_one_missing_Å": 7.0, "face's_protons_left_in_the_cell": {"O–H": 1}, "energy_of_adding_the_first_eV": {"r²SCAN+rVV10": -0.14, "rev-vdW-DF2": -0.14, "optB88-vdW": -0.2, "HSE06-D3(BJ)": -0.17, "ωB97M-V": -0.16, "spread": "0.06 eV (43%)"}, "loss_by_heat": {"equation": "C₂H₃O₂* + H* → AcOH", "doubts": ["Some of these results are doubtful; see the notes after them."], "reaction_energy_with_the_by_product_in_the_gas_eV": {"r²SCAN+rVV10": 1.58, "rev-vdW-DF2": 1.35, "optB88-vdW": 1.54, "HSE06-D3(BJ)": 1.57, "ωB97M-V": 1.6, "spread": "0.25 eV (16%)"}, "vibrations": "calculated", "log10_rate_per_molecule_per_second": {"r²SCAN+rVV10": [0.2, 3.3, 5.2], "rev-vdW-DF2": [2.6, 4.8, 6.3], "optB88-vdW": [0.8, 3.9, 5.8], "HSE06-D3(BJ)": [0.0, 2.8, 4.6], "ωB97M-V": [0.0, 3.3, 5.2], "spread": [2.6, 2.0, 1.7]}, "notes_on_the_results": {"doubts": ["The step C₂H₃O₂* + H* → AcOH uses up a cell's 1 remaining acidic H, so by itself it can take at most 1 of its 5 molecules, and only thins the layer.", "The layer is crowded, in that its weakest molecule gains 0.3 eV less than a lone one in r²SCAN+rVV10. Any one molecule's loss can relieve that, so a fast loss may only thin the layer."]}}, "loss_by_H₂O": {"equation": "C₂H₃O₂* + H₂O → AcOH + OH*", "doubts": ["Some of these results are doubtful; see the notes after them."], "reaction_energy_with_the_by_product_in_the_gas_eV": {"r²SCAN+rVV10": 0.1, "rev-vdW-DF2": 0.1, "optB88-vdW": 0.23, "HSE06-D3(BJ)": 0.15, "ωB97M-V": 0.18, "spread": "0.13 eV (130%)"}, "vibrations": "calculated", "log10_rate_per_molecule_per_second": {"r²SCAN+rVV10": [2.2, 2.0, 1.9], "rev-vdW-DF2": [1.5, 1.4, 1.3], "optB88-vdW": [1.3, 1.3, 1.2], "HSE06-D3(BJ)": [0.7, 0.7, 0.8], "ωB97M-V": [-0.1, 0.1, 0.3], "spread": [2.3, 1.9, 1.6]}, "notes_on_the_results": {"doubts": ["One of its bonds parts where no saddle was located, so its saddle is that of another stage.", "The layer is crowded, in that its weakest molecule gains 0.3 eV less than a lone one in r²SCAN+rVV10. Any one molecule's loss can relieve that, so a fast loss may only thin the layer."]}}}}, "precursor_on_a_full_layer": {"TiSi₂(001)": {"note": "These take the layer as given, though r²SCAN+rVV10 doesn't show it to stay at 150 or 250 or 350 °C.", "cell": "1.57 nm², with 136 atoms in the slab and its layer, 2×2 k-points and a cutoff of 540 eV", "not_searched": ["The products of an attack at the O that anchors the inhibitor, with a ligand going to the face's Si didn't keep their bonds as DFT relaxed them."], "whole_molecule": {"held_by": "bonding of its Hf to an inhibitor's O", "shortest_distances_Å": {"its Hf to an inhibitor's O": 2.09}, "height_of_its_Hf_above_the_undisturbed_layer's_highest_heavy_atom_Å": -0.6, "bader_charge_of_the_bound_molecule_e": -0.16, "binding_energy_eV": {"r²SCAN+rVV10": -1.64, "rev-vdW-DF2": -1.44, "optB88-vdW": -1.66, "spread": "0.22 eV (13%)"}, "vibrations": "estimated", "desorption": {"log10_prefactor_per_second_at_250_C": 17.6, "log10_rate_constant_per_second": {"r²SCAN+rVV10": [-1.1, 2.5, 4.9], "rev-vdW-DF2": [1.3, 4.4, 6.6], "optB88-vdW": [-1.4, 2.3, 4.7], "spread": [2.7, 2.1, 1.9]}}}}, "SiO₂": {"note": "These take the layer as given, though r²SCAN+rVV10 doesn't show it to stay at 150 or 250 or 350 °C.", "cell": "1.45 nm², with 126 atoms in the slab and its layer, 1×1 k-points and a cutoff of 540 eV", "whole_molecule": {"held_by": "bonding of its Hf to an inhibitor's O", "shortest_distances_Å": {"its Hf to an inhibitor's O": 2.26}, "height_of_its_Hf_above_the_undisturbed_layer's_highest_heavy_atom_Å": -0.5, "bader_charge_of_the_bound_molecule_e": -0.06, "binding_energy_eV": {"r²SCAN+rVV10": -1.36, "rev-vdW-DF2": -1.12, "optB88-vdW": -1.37, "HSE06-D3(BJ)": -1.37, "ωB97M-V": -1.45, "spread": "0.33 eV (24%)"}, "vibrations": "estimated", "desorption": {"log10_prefactor_per_second_at_250_C": 17.8, "log10_rate_constant_per_second": {"r²SCAN+rVV10": [1.6, 4.7, 6.8], "rev-vdW-DF2": [4.5, 7.1, 8.8], "optB88-vdW": [1.6, 4.7, 6.8], "HSE06-D3(BJ)": [1.5, 4.6, 6.7], "ωB97M-V": [0.6, 3.9, 6.1], "spread": [3.9, 3.2, 2.7]}}}, "fastest_reaction_by_r²SCAN+rVV10_at_250_C": {"equation": "O–H* + HfCl₄ → O–HfCl₃* + HCl", "sort": "exchange of its Cl with the face's O–H", "lengths_at_its_top_Å": {"O–H, parting": 1.53, "H–Cl, forming": 1.38, "Hf–O, forming": 2.15}, "reaction_energy_with_the_by_product_in_the_gas_eV": {"r²SCAN+rVV10": -0.24, "rev-vdW-DF2": -0.1, "optB88-vdW": -0.3, "HSE06-D3(BJ)": -0.29, "ωB97M-V": -0.39, "spread": "0.29 eV (121%)"}, "vibrations": "calculated and from the clean face and estimated", "log10_prefactor_per_second_at_250_C": 13.1, "notes_on_the_results": {"doubts": ["In DFT its products didn't keep the equation's bonds while they lay together on the surface, so only their energy apart is given."]}}, "other_reactions": [{"equation": "[C₂H₃O₂]* + HfCl₄ → Cl* + [C₂H₃O₂]HfCl₃, where the inhibitor's group is in square brackets", "doubts": ["Some of these results are doubtful; see the notes after them."], "r²SCAN+rVV10": {"reaction_energy_with_the_by_product_in_the_gas_eV": 0.09}, "notes_on_the_results": {"doubts": ["Its saddle wasn't followed down to the reactants and the products.", "Its saddle is so flat that the precursor's and the reacting atoms' vibrations show no unstable mode, so it may be only a shoulder.", "In the learned potential its products didn't keep the equation's bonds while they lay together on the surface, so only their energy apart is given.", "Other bonds changed too, or an inhibitor was pushed up, and the energies include that."]}}]}}, "precursor_on_a_layer_with_one_molecule_missing": {"TiSi₂(001)": {"note": "These take the layer as given, though r²SCAN+rVV10 doesn't show it to stay at 150 or 250 or 350 °C.", "cell": "1.57 nm², with 128 atoms in the slab and its layer, 2×2 k-points and a cutoff of 540 eV", "whole_molecule": {"held_by": "bonding of its Cl to the face's Ti, bonding of its Hf to the face's Si and bonding of its Hf to an inhibitor's H", "shortest_distances_Å": {"its Hf to an inhibitor's H": 1.98, "its Hf to the face's Si": 2.77, "its Cl to the face's Ti": 2.42}, "height_of_its_Hf_above_the_undisturbed_layer's_highest_heavy_atom_Å": -1.6, "bader_charge_of_the_bound_molecule_e": -0.52, "binding_energy_eV": {"r²SCAN+rVV10": -2.48, "rev-vdW-DF2": -2.23, "optB88-vdW": -2.36, "spread": "0.25 eV (10%)"}, "vibrations": "estimated", "desorption": {"log10_prefactor_per_second_at_250_C": 17.6, "log10_rate_constant_per_second": {"r²SCAN+rVV10": [-10.0, -4.7, -1.2], "rev-vdW-DF2": [-7.1, -2.3, 0.9], "optB88-vdW": [-8.6, -3.6, -0.2], "spread": [2.9, 2.4, 2.1]}}}, "reactions": "No further reaction was searched, since in the learned potential the precursor reacts freely with the face itself. The products of scission of its Hf–Cl bond didn't keep their bonds as DFT relaxed them."}, "SiO₂": {"note": "These take the layer as given, though r²SCAN+rVV10 doesn't show it to stay at 150 or 250 or 350 °C.", "cell": "1.45 nm², with 121 atoms in the slab and its layer, 1×1 k-points and a cutoff of 540 eV", "whole_molecule": {"held_by": "bonding of its Hf to an inhibitor's O", "shortest_distances_Å": {"its Hf to an inhibitor's O": 2.29}, "height_of_its_Hf_above_the_undisturbed_layer's_highest_heavy_atom_Å": -0.5, "bader_charge_of_the_bound_molecule_e": -0.04, "binding_energy_eV": {"r²SCAN+rVV10": -1.27, "rev-vdW-DF2": -1.01, "optB88-vdW": -1.25, "HSE06-D3(BJ)": -1.24, "ωB97M-V": -1.35, "spread": "0.34 eV (27%)"}, "vibrations": "estimated", "desorption": {"log10_prefactor_per_second_at_250_C": 17.7, "log10_rate_constant_per_second": {"r²SCAN+rVV10": [2.7, 5.5, 7.5], "rev-vdW-DF2": [5.7, 8.0, 9.6], "optB88-vdW": [2.9, 5.7, 7.6], "HSE06-D3(BJ)": [3.0, 5.8, 7.7], "ωB97M-V": [1.7, 4.8, 6.8], "spread": [4.0, 3.2, 2.8]}}}, "fastest_reaction_by_r²SCAN+rVV10_at_250_C": {"equation": "O–H* + HfCl₄ → O–HfCl₃* + HCl", "sort": "exchange of its Cl with the face's O–H", "lengths_at_its_top_Å": {"O–H, parting": 1.53, "H–Cl, forming": 1.36, "Hf–O, forming": 2.08}, "reaction_energy_with_the_by_product_in_the_gas_eV": {"rev-vdW-DF2": -0.32, "optB88-vdW": -0.49, "HSE06-D3(BJ)": -0.51, "ωB97M-V": -0.57}, "desorption_barrier_of_the_by_product_eV": {"rev-vdW-DF2": 0.23, "optB88-vdW": 0.32}, "vibrations": "calculated and from the clean face and estimated", "log10_prefactor_per_second_at_250_C": 13.1}, "other_reactions": [{"equation": "[C₂H₃O₂]* + HfCl₄ → Cl* + [C₂H₃O₂]HfCl₃, where the inhibitor's group is in square brackets", "r²SCAN+rVV10": {"reaction_energy_with_the_by_product_in_the_gas_eV": 0.06}}]}}, "comparison": {"about": "These are calculated steps on ideal slabs, and no forecast of whether or where a film grows, even where the methods agree. A rule that we built on such steps called 22 of 50 published cases of selective deposition rightly (44%), where always saying “no selectivity” gets 25. What follows comes from the same states as the rates above. The precursor's uptake is how often an empty site gains it for at least a second. Where the bound molecule stays that long, every collision is assumed to count, less any that a calculated saddle before that state turns back. Otherwise it's the collisions times the chance of its likeliest reaction that leaves its central atom there. It has a range where a product can fall back or carry that atom off, or where the whole molecule, if it ignored its neighbours, would fill most sites but leaves within a second, as the further step that uses that state up takes a second or no time. Where r²SCAN+rVV10 has a by-product leave within that second, its calculated exit is the further step, and gives no range. By our own criterion the inhibitor stays where a lone molecule takes the layer's form within 100 s at 100 Pa, and then can't return to the gas within a second. A form that loses an H to a metal, or an acidic one to a bare metallic nitride's N or a metal's adsorbed O (whose hop to the metal is assumed), stays instead unless it's over 0.2 eV uphill in free energy, with that H adsorbed or gone as H₂ at 0.1 Pa, and always where we lack the H's energy. The layer is then taken to be complete, unless heat removes one of its molecules, or takes one over the top of a scission on a metal (other than a β hydrogen's), within a second, which may only thin it, and the precursor then has no rate. Nor has it where a form that wouldn't last crosses such a top, or loses one of two fragments other than H, sooner than it returns to the gas. Otherwise, where no form stays the surface is taken to be clean, though a few molecules may still break there, and where only another form does, whose layer wasn't calculated, the precursor has no rate. A layer is full by our own cut-off on what a further molecule gains, and a missing molecule's site is as it was before the inhibitor came. Further bonds, cross-links and reactions of a molecule's leftover ligands are left out, and only a few sorts of loss were searched. A form that has given off a by-product is assumed not to return, though on a hydroxylated oxide it might, by taking a neighbouring OH's proton.", "the_inhibitor's_fate": {"TiSi₂(001)": {"note": "These leave out a possible way of decomposing, which wasn't searched.", "r²SCAN+rVV10": ["thins or decomposes", "thins or decomposes", "thins or decomposes"], "rev-vdW-DF2": ["thins or decomposes", "thins or decomposes", "thins or decomposes"], "optB88-vdW": ["thins or decomposes", "thins or decomposes", "thins or decomposes"]}, "SiO₂": {"r²SCAN+rVV10": ["is thinned by heat", "is thinned by heat", "is thinned by heat"], "rev-vdW-DF2": ["is thinned by heat", "is thinned by heat", "is thinned by heat"], "optB88-vdW": ["is thinned by heat", "is thinned by heat", "is thinned by heat"], "HSE06-D3(BJ)": ["stays", "is thinned by heat", "is thinned by heat"], "ωB97M-V": ["is thinned by heat", "is thinned by heat", "is thinned by heat"]}}, "log10_of_the_precursor's_uptake_on_TiSi₂(001)_over_that_on_SiO₂": {"without the inhibitor": {"r²SCAN+rVV10": [0.0, 0.0, 0.0], "rev-vdW-DF2": [0.1, 0.4, 1.0], "optB88-vdW": [0.0, 0.0, 0.1], "spread": [0.1, 0.4, 1.0]}}, "at_250_C": {"the inhibitor": "By r²SCAN+rVV10, on TiSi₂(001) the inhibitor thins or decomposes, and on SiO₂ it is thinned by heat. On TiSi₂(001) heat breaks up a better-held molecule of the layer in very roughly 10^-12 s (C₂H₃O₂* → C₂H₃O* + O*, +0.1 eV), though its fragments may rejoin. What that leaves can differ from the calculated gap. On SiO₂ heat removes a better-held molecule of the layer in about 10^-3 s (C₂H₃O₂* + H* → AcOH, +1.6 eV), but that uses up the acidic H, and so only thins it. What that leaves can differ from the calculated gap. On SiO₂ H₂O removes a better-held molecule of the layer in very roughly 10^-2 s (C₂H₃O₂* + H₂O → AcOH + OH*, +0.1 eV). What that leaves can differ from the calculated gap.", "without the inhibitor": "By r²SCAN+rVV10, on TiSi₂(001) the precursor binds by 3.5 eV and stays, and is assumed to be taken up at every collision, which is an upper limit, as any barrier on its way in is left out. On SiO₂ the precursor is taken up by reacting (O–H* + HfCl₄ → O–HfCl₃* + HCl), at about 10^4 s⁻¹. Its calculated uptake is within tenfold on the two by all 3 methods. It's over 1 s⁻¹ on both by all 3 methods."}}}